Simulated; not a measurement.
{"formula": "Hf2TiB2", "space_group": "Immm", "property": "Bader charges", "method": {"name": "r²SCAN, with Bader's analysis of the density", "program": "our DFT code", "known_error": "In our tests on over 100 crystals, our DFT code's and VASP's mean charges of an element differed by 0.01 e in the median, and by about 0.3 e at most, in perchlorates, where our DFT code's match a calculation with all the electrons."}, "notes": ["A Bader charge is not an oxidation state: in a salt it's usually smaller, and in an alloy it also counts how the atoms share the space.", "Our own script averages the atoms' charges, and gives any maximum of the density on a bond between two like atoms of a non-metal or metalloid to those atoms.", "Electrons between the atoms, as in an electride, count as an atom's unless the density has a maximum there.", "The values leave out spin–orbit coupling."], "values": {"mean_charges_e": {"Hf": 1.25, "Ti": 0.86, "B": -1.68}, "mean_basin_volumes_Å3": {"Hf": 14.8, "Ti": 12.1, "B": 13.7}}, "structure": {"cell": {"a": 3.371, "b": 5.066, "c": 8.099}, "sites": [["Hf", "4i", 0, 0, 0.303], ["Ti", "2b", 0, 0.5, 0.5], ["B", "4g", 0, 0.3186, 0]], "relaxed_in": "r²SCAN", "starting_structure": "a calculated one from the Alexandria database"}, "ground_state": {"method": "r²SCAN", "program": "our DFT code", "energy_above_hull_meV_per_atom": 74, "magnetic_order": "none"}, "run_times": {"this_property": ["Our DFT code, r²SCAN single point with Bader charges (5 atoms, 1,296 k-points): 15 s on 4 vCPUs (AMD EPYC)."]}}